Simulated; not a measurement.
{"formula": "Ba2SrO3", "space_group": "Immm", "property": "point defect", "of": {"defect": "interstitial O"}, "method": {"name": "HSE06 supercell at one k-point, with the atoms held where r²SCAN left them after a search in PBEsol, and corrected for its size", "program": "VASP 6.6.1, with our DFT code for the band gap and the permittivities, and pydefect 0.10.1 for the correction", "known_error": "This sort of defect wasn't checked systematically, but donors' levels deeper than 0.1 eV were 0.3 eV from measured ones on average, and anion vacancies' 0.5 eV."}, "notes": ["Charges from 0 to −2 were calculated, in a supercell of 54 atoms whose images lie 11.4 Å apart. There, at one mean-value k-point, away from Γ, VASP relaxed nine defect structures with PBEsol, and then, with r²SCAN, the best at each charge that the defect held. A relaxation stops, often at its first step in the second functional, once it is predicted to gain under 4 meV more in the first or 8 meV in the second, and that gain is counted. One that runs out of steps may have up to 50 meV left. The size correction (after Kumagai and Oba) uses a static permittivity of 35 to 44 by axis.", "Only its likeliest places were calculated, so a lower one may have been missed. Only the nearest neighbours are listed, so longer bonds may be left out.", "The remaining notes are on the crystal's structure and ground state.", "The gap in r²SCAN is typically 20 to 30% too narrow, by our tests."], "caution": "Some of these results are doubtful; see the notes after them.", "values": {"host_band_gap_eV": 3.54, "stable_charges": [0, -2], "further_charges_may_be_stable": true, "transition_levels": [{"charges": "0/-2", "above_valence_band_eV": 2.4, "below_conduction_band_eV": 1.14}]}, "structure": {"cell": {"a": 3.813, "b": 5.417, "c": 11.556}, "sites": [["Ba", "4i", 0, 0, 0.3346], ["Sr", "2a", 0, 0, 0], ["O", "2d", 0.5, 0, 0.5], ["O", "4j", 0.5, 0, 0.154]], "relaxed_in": "r²SCAN", "starting_structure": "a calculated one from the Alexandria database"}, "ground_state": {"method": "r²SCAN", "program": "our DFT code", "energy_above_hull_meV_per_atom": 21, "magnetic_order": "none"}, "notes_on_the_results": {"notes": ["VASP then ran HSE06 on three of the defect's structures and on the perfect cell, with the atoms held. Those are the states that were stable in r²SCAN or might become so, and the hybrid hasn't tested any other charge. The valence-band top is the perfect cell's highest level, moved by r²SCAN's step from its k-point to the true top, and the gap of 3.5 eV is HSE06's by our DFT code.", "As the Fermi level rises through the gap, the defect's charge goes from 0 to −2. (0/−2) lies 2.40 eV above the valence-band top and 1.14 eV below the conduction-band bottom. It takes more than one electron at once (negative U), and there the charge −1 lies 0.63 eV higher. No positive state was found to be stable in the gap.", "Counting from the valence-band top, the study from r²SCAN's energies, in the same gap, has (0/−2) at 2.35 eV.", "At a charge of −2, it has 1 Sr at 2.25 Å and 3 Ba at 2.38 to 2.41 Å. At a charge of 0, it has 1 O at 1.45 Å, and one O atom has moved 0.7 Å away from it.", "At a charge of 0, HSE06 leaves a force of 0.9 eV/Å, net of any in the perfect cell, on an atom, so that state might gain up to some tenths of an eV by relaxing.", "No run was made at a positive charge, since the search stops where PBEsol shows no level of the defect's own for more holes, so such a state isn't ruled out.", "HSE06 often makes so wide a gap too narrow, by a few tenths of an eV or, in the widest, by over 2 eV, so levels may lie further from one edge or both than is given, and one just inside the true gap may be missed.", "Another form of this crystal is 2 meV per atom lower, so this one may be unstable to a distortion that this supercell can't hold."]}, "run_times": {"this_property": ["Our DFT code, r²SCAN single point (6 atoms, 72 k-points): 7 s on 4 vCPUs (AMD EPYC).", "Our DFT code, HSE06 single point (6 atoms, 72 k-points): 13 s on 16 vCPUs (AMD EPYC).", "Our DFT code, r²SCAN single point with band energies (6 atoms, 144 k-points, bands at 4 k-points): 7 s on 4 vCPUs (AMD EPYC).", "Our DFT code, r²SCAN DFPT Γ-point phonons, permittivity and Born charges with their ground state (6 atoms, 128 k-points, further k-points of its own for the field's response): 13 s on 16 vCPUs (AMD EPYC).", "pydefect, finite-size charge corrections, 8 runs: 2 to 3 s each on 4 vCPUs (AMD EPYC), summing to 17 s.", "Its runs, timed or not, include those on the perfect crystal, and the semilocal search for the defect's structures."]}}